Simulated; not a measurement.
{"formula": "BiMg2VO6", "space_group": "Pnma", "property": "refractive index and optical absorption", "method": {"name": "r²SCAN with spin–orbit coupling, by independent particles, with the shift that would give HSE06's gap without the coupling, and without excitons, local fields or phonons", "program": "dft", "known_error": "In our tests it missed 15 measured gaps of compounds of Tl, Pb or Bi by 0.4 eV on average, mostly too low, and eight refractive indices were 4% too high."}, "notes": ["Each transition is smeared by 0.1 eV, which limits how well an onset is placed.", "The onsets share the error of HSE06's gap. In our tests on 35 oxides of early transition metals to which it gave over 4 eV, HSE06's gap was always wider than the measured one, mostly an edge of absorption, by 1.0 eV on average.", "The remaining notes are on the crystal's structure and ground state.", "With spin–orbit coupling a gap in r²SCAN is usually too narrow, so it needn't be nearer the real one than the gap without."], "caution": "The crystal's structure or ground state is in some doubt; see the notes after the results.", "values": {"refractive_index_at_long_wavelengths": 2.02, "electronic_permittivity": 4.09, "refractive_index_at_589_nm": 2.08, "refractive_index_at_589_nm_by_polarisation": {"along a": 2.03, "along b": 2.12, "along c": 2.1}, "birefringence_at_long_wavelengths": 0.072, "birefringence_at_589_nm": 0.084, "abbe_number": 24, "onset_of_direct_absorption_at_1_per_μm_eV": 4.52, "onset_above_band_gap_eV": 0.11, "onset_of_direct_absorption_at_10_per_μm_eV": 4.81, "direct_absorption_at_589_nm_per_μm": 0, "efficiency_of_an_ideal_solar_cell_0.5_μm_thick_by_direct_absorption_percent": 0.0}, "structure": {"cell": {"a": 12.247, "b": 5.451, "c": 7.909}, "sites": [["Bi", "4c", 0.0924, 0.25, 0.0121], ["Mg", "4c", 0.4062, 0.25, 0.1871], ["Mg", "4c", 0.4157, 0.25, 0.8014], ["V", "4c", 0.1985, 0.25, 0.4802], ["O", "4c", 0.2587, 0.25, 0.2888], ["O", "4c", 0.2938, 0.25, 0.6341], ["O", "8d", 0.0069, 0.5028, 0.8298], ["O", "8d", 0.1173, 0.5087, 0.4932]], "relaxed_in": "r²SCAN", "starting_structure": "a calculated one from the Materials Project"}, "ground_state": {"method": "r²SCAN", "program": "dft", "energy_above_hull_meV_per_atom": 4, "magnetic_order": "none"}, "notes_on_the_results": {"notes": ["Every transition is moved up by 0.87 eV, which without the coupling would make the least direct gap 4.61 eV, as in HSE06. The coupling narrows r²SCAN's least direct gap by 0.19 eV, to 3.55 eV, which the shift makes 4.42 eV. It narrows r²SCAN's band gap by 0.19 eV, and the same change turns the 4.61 eV in HSE06 into 4.41 eV.", "Some polarisation reaches 1 per μm at 4.44 eV, and at 4.74 eV all of them do, a spread of 0.30 eV. By axis, it is first reached at 4.74 eV along a, 4.44 eV along b and 4.73 eV along c.", "Up to 11 eV, the mean ε₂, smoothed by 0.1 eV, has peaks of 5.5 at 5.8 eV, 5.6 at 7.4 eV, 6.3 at 8.1 eV and 5.0 at 9.0 eV.", "Without the coupling, by the same functional and shift, absorption would reach 1 per μm at 4.62 eV, which is 0.01 eV above its band gap of 4.61 eV; the spread between polarisations would be 0.13 eV; the index at 589 nm would be 2.07; the Abbe number would be 25.3; a film's efficiency would be 0.0%.", "HSE06's own gap with the coupling is 4.31 eV, where this spectrum takes 4.41.", "The remaining notes are on the crystal's structure and ground state.", "The ground state's band edges weren't searched for again with spin–orbit coupling, so its gap with that may be too wide.", "Without spin–orbit coupling, a wide gap in r²SCAN of an oxide of Bi is typically within about 10% of the measured edge of absorption."]}, "run_times": {"this_property": ["r²SCAN single point (40 atoms, 24 k-points): 26 s on 4 vCPUs (AMD EPYC).", "HSE06 single point with band energies (40 atoms, 18 k-points, bands at 8 k-points): 1.8 min on 16 vCPUs (AMD EPYC).", "r²SCAN+SOC single point with band energies (40 atoms, 24 k-points, with a search for the band edges over many further k-points): 42 s on 16 vCPUs (AMD EPYC).", "r²SCAN+SOC single point with independent-particle optics (40 atoms, 30 k-points, 810-point k-mesh for the optics, 606 bands): 25 min on 16 vCPUs (AMD EPYC).", "r²SCAN single point with independent-particle optics (40 atoms, 30 k-points, 810-point k-mesh for the optics, 135 empty bands): 8.3 min on 16 vCPUs (AMD EPYC).", "r²SCAN single point with independent-particle optics (40 atoms, 36 k-points, 135 empty bands, k·p interpolation between the k-points): 21 min on 4 vCPUs (AMD EPYC).", "Together these used 11 vCPU-hours."]}}